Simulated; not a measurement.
{"formula": "Y10Ge3Se7", "space_group": "C2/m", "property": "band gap", "method": {"name": "HSE06, without phonons or spin–orbit coupling", "program": "dft", "known_error": "In our tests HSE06 closed several narrow gaps, of up to 0.3 eV, and an optical one of 0.75 eV. A zero can also be false where the real crystal has a lower symmetry."}, "notes": ["The calculation keeps the crystal's symmetry, so it could miss a gap that needs orbitals or charges to order, or atoms to pair."], "structure": {"cell": {"a": 7.116, "b": 20.509, "c": 7.133, "beta": 109.64}, "sites": [["Y", "4i", 0.2433, 0, 0.7595], ["Y", "8j", 0.2498, 0.2027, 0.737], ["Y", "8j", 0.2504, 0.0997, 0.2496], ["Ge", "2a", 0, 0, 0], ["Ge", "4h", 0, 0.302, 0.5], ["Se", "2d", 0, 0.5, 0.5], ["Se", "4g", 0, 0.2002, 0], ["Se", "4g", 0, 0.399, 0], ["Se", "4h", 0, 0.0989, 0.5]], "relaxed_in": "r²SCAN", "starting_structure": "a guess, made by putting other elements into another crystal's structure, and relaxing or resizing it with learned potentials"}, "values": {"band_gap_eV": 0.0}, "ground_state": {"method": "r²SCAN", "program": "dft", "energy_above_hull_meV_per_atom": 0, "band_gap_eV": 0.0, "magnetic_order": "none"}, "run_times": {"this_property": ["HSE06 single point with band energies (20 atoms, 40 k-points, bands at 9 k-points): 45 s on 32 vCPUs (AMD EPYC)."]}}